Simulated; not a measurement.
{"formula": "Li2PuSbSe4", "space_group": "P2/m", "property": "magnetic ordering temperature, exchange couplings and magnons", "method": {"name": "r²SCAN fit to collinear orders' energies, with a classical Monte Carlo", "program": "The DFT code and UppASD 6.0.2", "known_error": "Our tests had too few crystals with such spins to give its error."}, "notes": ["The couplings are from the energies of collinear orders, with the relaxed crystal held. 20 runs were made, in cells of up to 32 atoms. The k-meshes have 24 to 60 points.", "The Curie–Weiss temperature is much rougher than an ordering temperature, and can have the wrong sign where couplings compete.", "With the same couplings, quantum spins S would have mean-field and Curie–Weiss temperatures (S + 1)/S times as large as these classical ones.", "The remaining notes are on the crystal's structure and ground state.", "A partly filled 5f shell has several states in r²SCAN, and a calculation can end in one that is up to 0.1 eV per atom above the lowest, with another gap and another ranking of the magnetic orders.", "r²SCAN puts the filled 5f levels of plutonium too high and the empty ones too low, so the real gap may be much wider than r²SCAN's.", "With spin–orbit coupling a gap in r²SCAN is usually too narrow, so it needn't be nearer the real one than the gap without.", "r²SCAN can choose the wrong magnetic order, or give one to a crystal that really has none."], "caution": "Some of these results are doubtful; see the notes after them.", "structure": {"cell": {"a": 6.92, "b": 4.127, "c": 7.143, "beta": 110.36}, "sites": [["Li", "1a", 0, 0, 0], ["Li", "1f", 0, 0.5, 0.5], ["Pu", "1e", 0.5, 0.5, 0], ["Sb", "1g", 0.5, 0, 0.5], ["Se", "2m", 0.2437, 0, 0.7432], ["Se", "2n", 0.2445, 0.5, 0.2506]], "relaxed_in": "r²SCAN", "starting_structure": "a calculated one from the Alexandria database"}, "values": {"neel_temperature_K": null}, "ground_state": {"method": "r²SCAN", "program": "dft", "energy_above_hull_meV_per_atom": 12, "magnetic_order": "antiferromagnetic"}, "notes_on_the_results": {"notes": ["The fit is too poor for any of the figures below to be given as a value. Such a misfit comes from couplings of more than two spins, from orbitals that are filled differently in different orders, or from longer couplings than could be fitted.", "They are fitted to E = −Σ J e·e over pairs of unit vectors, so a positive J favours parallel spins. There are 7 couplings, out to 8.3 Å, which take in those of longer bonds. Of the couplings, 5 are too small to tell from none, and taken as none. The fit misses the energies by 2.4 meV per spin, where those energies span 12 meV per spin. The spins are Pu 5.0 μB, by the orders' net moments. Spin–orbit coupling is left out, and the functional describes the f moments of Pu badly, so what follows may be far from the truth.", "The chief couplings in meV, each with the first atom's number of such neighbours and how their spins lie: Pu–Pu −1.89 (2 at 7.14 Å, opposed), +2.54 (2 at 8.25 Å, parallel).", "All of one atom's couplings add up to: Pu +8.86 meV. In such a sum each counts as positive where it favours this order. In the model, parallel spins lie 3.8 meV per spin above this order, with the structure held.", "In the model this order is stable against every small turn, so no spiral, canting or other order lies lower.", "In a classical Monte Carlo (UppASD) it orders at 15 K, against 34 K in mean field. In one direction its order has next to no stiffness, since its layers or chains are hardly coupled or since couplings cancel, and a lone layer or chain of such spins never quite orders. So the Monte Carlo's figure is only an estimate: the temperature at which the order spreads across the finite sample that was simulated, or across one of its layers. Whether and where the real crystal orders would depend on its anisotropy and on quantum fluctuations, which are left out. The Curie–Weiss temperature is +5.1 K for these classical spins.", "Magnons, by UppASD's linear spin-wave theory without anisotropy: their band is 5.6 meV wide, and long waves travel at 2.2 km/s in the fastest direction. The long waves' speed in the slowest direction couldn't be settled.", "The remaining notes are on the crystal's structure and ground state.", "The ground state's moments on plutonium are the spins alone, without the orbital moments that spin–orbit coupling brings. The real moments on plutonium, and their order, may be quite different, or they may vanish."]}, "run_times": {"this_property": ["r²SCAN single point, 20 runs (spin-polarised): from 28 s (16 atoms, 60 k-points) to 4.9 min (32 atoms, 36 k-points) on 16 vCPUs, summing to 32 min.", "UppASD, classical Heisenberg Monte Carlo temperature scan with the model's ground state and spin waves (2 spins and 4 couplings per cell, supercells of some thousands of spins): 24 s on 16 vCPUs (AMD EPYC).", "Together these used 8.6 vCPU-hours."]}}